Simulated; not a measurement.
{"formula": "Ba2Pt5P", "space_group": "I4mm", "property": "electric field gradients and quadrupole couplings", "method": {"name": "r²SCAN", "program": "dft", "known_error": "In our tests on 74 crystals, 83 quadrupole couplings of various elements lay typically 10% from the measured ones, and within 25% four times in five, though small ones can be far off."}, "notes": ["The gradients are for atoms at rest. Vzz is the tensor's principal value of largest size. A coupling is the size of eQVzz/h, for the isotope's tabulated quadrupole moment Q (Stone, IAEA, INDC(NDS)-0833, 2021). A site's number counts its element's sites in the structure's order.", "Spin–orbit coupling is left out, which can move the gradients at and beside Pt. In our tests it moved some heavy elements' by next to nothing, and Bi's in Bi₂Se₃ by over half."], "caution": "Some of these results are doubtful; see the notes after them.", "values": {"sites": {"Ba": {"Vzz_1e21_V_per_m2": 17.9, "asymmetry": 0.42, "Vzz_axis": "at right angles to c", "isotope": "137Ba", "quadrupole_coupling_size_MHz": 102, "highest_NQR_line_MHz": 52.7}, "Pt1": {"Vzz_1e21_V_per_m2": null}, "Pt2": {"Vzz_1e21_V_per_m2": null}, "P": {"Vzz_1e21_V_per_m2": 0.14, "asymmetry": 0.0}}}, "structure": {"cell": {"a": 5.846, "c": 10.457}, "sites": [["Ba", "4b", 0, 0.5, 0], ["Pt", "2a", 0, 0, 0.0635], ["Pt", "8c", 0.2385, 0.2385, 0.2528], ["P", "2a", 0, 0, 0.8355]], "relaxed_in": "r²SCAN", "starting_structure": "a calculated one from the Alexandria database"}, "ground_state": {"method": "r²SCAN", "program": "dft", "energy_above_hull_meV_per_atom": 35, "magnetic_order": "none"}, "notes_on_the_results": {"notes": ["In 10²¹ V/m², Vzz comes out as −40.6 (asymmetry 0.00) at Pt1 and +22.5 (asymmetry 0.68) at Pt2. That isn't given as a value, since it's what is left of large parts that cancel, on which our codes have disagreed.", "At P, a coarser mesh of k-points may change the gradient by up to a quarter, or by 0.04 × 10²¹ V/m² where it is small."]}, "run_times": {"this_property": ["r²SCAN single point with electric field gradients (8 atoms, 2,304 k-points): 21 s on 16 vCPUs (AMD EPYC).", "r²SCAN single point with electric field gradients (8 atoms, 1,024 k-points): 42 s on 4 vCPUs (AMD EPYC).", "Together these used 8.4 vCPU-minutes."]}}